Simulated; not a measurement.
{"formula": "Zr3InN", "space_group": "Pmmm", "property": "optical response and colour of a metal", "method": {"name": "r²SCAN", "program": "dft", "known_error": "In our tests on 21 metals, its reflectance near 633 nm missed the measured one by 4 percentage points in the median, but by 19 to 28 in copper, TiN and AuAl₂, and in an earlier test by 38 in VN."}, "notes": ["The spectrum is that of independent particles, without local fields or spin–orbit coupling. The free electrons' damping isn't calculated, but taken as 0.1 eV. The transitions between bands are smeared by 0.1 eV, and their lifetimes, which would smooth peaks and dips, are left out.", "A reflectance is a flat surface's at normal incidence, and the colour is that of its mirror reflection in daylight. They and ε are means over polarisations. The film is free-standing and has that mean ε, and the sunlight is AM1.5G. The sphere is far smaller than the wavelength, and a value for a range is a mean over photon energy.", "The lowest plasmon is taken as the first energy at which ε₁ rises through zero with an ε₂ under 2, or under 5 if that zero is sharp. The strongest peak of energy loss can lie far higher. Over 8 eV ε₁ often grazes zero, so the plasmon can be many eV wide, and another zero could have counted. Its energy hasn't been tested against measurement."], "values": {"unscreened_plasma_energy_of_free_electrons_eV": 3.37, "least_unscreened_plasma_energy_over_polarisations_eV": 2.61, "polarisation_of_plasmon_and_onset": "along a", "lowest_plasmon_eV": 14.37, "interband_onset_eV": null, "reflectance_percent": {"450 nm": 50, "550 nm": 51, "633 nm": 53, "650 nm": 53}, "permittivity_at_633_nm": {"ε1": 2.4, "ε2": 21}, "interband_ε2": {"0.5 eV": 37, "0.75 eV": 36, "1 eV": 29, "1.25 eV": 28, "1.5 eV": 23, "2 eV": 20, "3 eV": 14, "5 eV": 9.0}, "colour_CIELAB": {"L*": 77, "a*": 1, "b*": 2, "C*": 2}, "sunlight_absorbed_by_an_opaque_piece_percent": 45, "daylight_through_a_10_nm_film_percent": 24, "width_of_hyperbolic_range_eV": 0.0, "absorption_of_a_small_sphere_in_water_um2_per_um3": {"400 to 700 nm": 15, "700 to 1350 nm": 5.2}, "mean_interband_ε2_from_800_to_2500_nm": 30}, "structure": {"cell": {"a": 3.341, "b": 4.387, "c": 6.394}, "sites": [["Zr", "1a", 0, 0, 0], ["Zr", "2t", 0.5, 0.5, 0.2396], ["In", "1c", 0, 0, 0.5], ["N", "1e", 0, 0.5, 0]], "relaxed_in": "r²SCAN", "starting_structure": "a calculated one from the Alexandria database"}, "ground_state": {"method": "r²SCAN", "program": "dft", "energy_above_hull_meV_per_atom": 78, "magnetic_order": "none"}, "notes_on_the_results": {"notes": ["The free electrons' plasma energy is 3.37 eV (4.4 along a, 2.6 along b and 2.8 along c). The plasmon is given for light polarised along a, where the crystal conducts best. That polarisation's ε₁ first rises through zero at 1.11 eV, but with an ε₂ of 24 that is too damped to count as a plasmon. The lowest zero that is sharp, or has little loss, is the plasmon at 14.37 eV.", "For light polarised along a, the ε₂ of the transitions between bands is already over 1 at 0.3 eV, the lowest energy that is looked at, so no onset is given. A clear window, in which it stays under 1 just above the plasmon, is looked for only where the plasmon lies under 5 eV.", "At 633 nm, by axis, ε is 2.5 + 18i along a, 7.7 + 24i along b and −3.1 + 20i along c. Depending on the polarisation, it reflects 49% along a, 53% along b and 57% along c, a contrast of 7 points by the unrounded values.", "The absorption of a small sphere of it in water has no strong, clear peak between 0.5 and 5 eV, but rises to 53 μm² per μm³ by 5 eV. The sphere's plasmon needs ε₁ near −3.5 and a small ε₂.", "From 4.03 eV to 5.97 eV, ε₁ is negative for one polarisation and positive for another, and that is the widest of several such stretches. But to count as hyperbolic it has to be larger in size than ε₂ in both, and no such range is 0.05 eV wide. Within that stretch it comes nearest at 4.75 eV, where ε is 1.8 + 8.4i along a, −1.7 + 8.0i along b and 1.8 + 8.7i along c.", "The remaining notes are on the crystal's structure and ground state.", "The crystal lies 78 meV per atom above another structure of this formula, one built by analogy with a form of Zr₃AlN, in space group Cmcm."]}, "run_times": {"this_property": ["r²SCAN single point with independent-particle optics (5 atoms, 630 k-points, 315-point k-mesh for the optics, 71 bands, k·p interpolation between the k-points): 39 s on 4 vCPUs (AMD EPYC)."]}}